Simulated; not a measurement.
{"formula": "VPt2", "space_group": "Immm", "property": "relaxed structure and ground state", "method": {"name": "LAK", "program": "VASP 6.6.1", "in_general": "The crystal is relaxed with density functional theory in VASP, a plane-wave PAW code, using LAK, a meta-GGA functional, with spin. DFT starts from a learned potential's guess (PET-MAD or PET-OMat) where that lies near the starting structure, and from the starting structure too where the guess goes far. A few collinear magnetic orders are tried wherever a moment survives, and the relaxation keeps the starting symmetry unless such an order lowers it. All this is at 0 K, for perfectly ordered crystals, without zero-point energy, spin–orbit coupling, a Hubbard U or long-range dispersion forces. VASP gives the energies, forces and stresses, and our own optimiser moves the atoms and the cell, with the stress corrected for the finite cutoff."}, "structure": {"cell": {"a": 2.772, "b": 3.86, "c": 8.505}, "sites": [["V", "2a", 0, 0, 0], ["Pt", "4i", 0, 0, 0.3393]], "relaxed_in": "LAK", "starting_structure": "a measured one from the Crystallography Open Database", "before_relaxation": {"space_group": "Immm", "cell": {"a": 2.73, "b": 3.8, "c": 8.323}, "sites": [["V", "2a", 0, 0, 0], ["Pt", "4i", 0, 0, 0.341]]}}, "values": {"volume_Å3_per_atom": 15.17, "density_g_per_cm3": 16.1, "formation_energy_eV_per_atom": -0.581, "band_gap_eV": 0.0, "magnetic_order": "antiferromagnetic", "net_spin_moment_μB_per_formula_unit": 0.0, "largest_atomic_spin_moment_μB": 1.35}, "measured": ["Measured at an unlisted temperature: a = 2.730 Å, b = 3.800 Å and c = 8.323 Å (Giessen and Grant, Journal of the Less-Common Metals 8, 114, 1965; COD 1538092). The relaxed volume is 5.4% larger. In the measured cell, the relaxed fractional coordinates put every atom within 0.02 Å of its measured place."], "notes_on_the_results": {"notes": ["Relaxed VPt₂: space group Immm, 3 atoms in the primitive cell, 15.17 Å³ per atom, 16.10 g/cm³", "Neighbours: V has 10 Pt (8 at 2.74 and 2 at 2.89 Å) and 2 V at 2.77 Å [cuboctahedron]. Pt has 7 Pt (1 at 2.73, 2 at 2.77 and 4 at 2.82 Å) and 5 V (4 at 2.74 and 1 at 2.89 Å) [cuboctahedron].", "Formation energy: −0.581 eV per atom, from bcc V (space group Im-3m, antiferromagnetic in LAK, unlike the real metal) and fcc Pt (space group Fm-3m, ferromagnetic in LAK, unlike the real metal).", "Magnetism: antiferromagnetic, with no net moment. Spins are opposed in all of the V–V pairs at 2.77 Å and in all at 3.86 Å. The spins form alternating (110) layers, 2.3 Å apart. The moments within atomic spheres, whose radii are about 0.4 of each atom's shortest bond and so grow with it, are V ±1.35, Pt ±0.09 μB.", "This is the lowest state found from ten collinear starts. On the structure relaxed from parallel spins, rougher runs with fewer k-points give the states these energies in meV per V, by the share of V–V pairs that are opposed: this order (all at 2.80 Å, all at 3.79 Å and half at 4.87 Å), −102; all at 2.80 Å, half at 3.79 Å and half at 4.87 Å, −86; all at 2.80 Å, none at 3.79 Å and half at 4.87 Å, −76; half at 2.80 Å, all at 3.79 Å and half at 4.87 Å, −47; parallel (0.9 μB on V), 0. With each relaxed and with the full k-points, this state lies 117 meV per V below parallel spins. The list leaves out further states, from −39 up.", "This order strains the crystal by up to 0.2%, which is averaged out in the structure above.", "Band gap (LAK): none, so it is a metal. The density of states at the Fermi level, averaged over about 0.1 eV, is 0.47 per eV per atom."]}, "run_times": {"this_calculation": ["VASP, LAK single point, 11 runs (light settings): from 46 s (3 atoms, 120 k-points, spin-polarised) to 13 min (6 atoms, 288 k-points, spin-polarised) on 4 vCPUs, summing to 53 min.", "VASP, LAK single point, 6 runs (spin-polarised): from 6.8 min (12 atoms, 144 k-points, light settings) to 27 min (6 atoms, 1,920 k-points) on 16 vCPUs, summing to 98 min.", "VASP, LAK single point (12 atoms, 960 k-points, spin-polarised): 2.0 h on 32 vCPUs (AMD EPYC).", "The learned potential PET-OMat, finite-difference Hessian to precondition DFT's relaxation, 8 runs: from 7 s to 17 s (both of those: 12 atoms) on 4 vCPUs (AMD EPYC), summing to 95 s.", "VASP, LAK relaxation, 5 runs (spin-polarised): from 7.7 min (6 atoms, 240 k-points, 5 steps) to 16 min (3 atoms, 2,560 k-points, 4 steps) on 16 vCPUs, summing to 57 min.", "VASP, LAK relaxation, 3 runs (spin-polarised): from 16 min (12 atoms, 120 k-points, 5 steps) to 3.7 h (12 atoms, 960 k-points, 4 steps) on 32 vCPUs, summing to 4.7 h.", "VASP, LAK single point with band energies (6 atoms, 1,920 k-points, bands at 402 k-points, spin-polarised): 33 min on 32 vCPUs (AMD EPYC).", "Together these used 277 vCPU-hours."]}}